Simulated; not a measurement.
{"material": "amorphous SiO₂/largely crystalline HfO₂ with an oxide layer of 50% Dy and 50% V", "family": "dipole layers between amorphous silica and largely crystalline hafnia", "design": {"dopant": "Dy", "codopant": "V", "share": 50}, "added_cations_1e14_per_cm2": {"Dy": 3.63, "V": 3.63}, "method": "Learned potentials made this structure. NEP89 quenched the two films, and PET-MAD relaxed them, and then, with every mass set to 25 u, melted the middle of the stack at 5000 K, held it at 3200 K for 4.5 ps, cooled it to 1400 K in 9 ps and then to 100 K, and relaxed it. r²SCAN in our DFT code at 500 eV (PAW, Γ point, dipole correction) then relaxed it for up to 12 steps, towards 0.12 eV/Å. Atoms tagged 0 stayed where the potentials put them, and those tagged 2 moved as one body. The undoped stacks' and crystalline oxides' values were calculated beforehand in our DFT code, with the same PAW files. A threshold shift is the vacuum step of a blank, which is the same stack with a layer of HfO₂, less this stack's. The learned potential is poor for open 4f shells, so it melted Y in place of Dy, and only the DFT relaxation tells the two apart. There Dy is trivalent, with its 4f electrons held in the core, so their levels are left out of the gap.", "check_against_measurements": "This method missed its check: for six elements, differences between mean shifts were 0.32 V off, where 0.25 was allowed and predicting no change gives 0.44. That supports a large change's direction, and not its size. The other quantities are unchecked. Measured with Dy alone, in other stacks: about −0.25 V from a 1 nm cap, of which an unknown share reached the interface (Van Elshocht et al., Journal of Vacuum Science and Technology B 27, 209, 2009). No measured shift was compared for V.", "limits": "There is no silicon channel, gate metal or fixed charge, and the layer was put at the interface by hand. The potentials have no explicit long-range electrostatics. PET-MAD's energies favour large dipoles more than r²SCAN's do, so it probably exaggerates differences between layers. The slab's free faces can set its gap. The melt's height is fixed by an assumed volume for each oxide, which the added thickness mostly repeats.", "note": "This is one small glass. Its step scatters from glass to glass by 0.6 to 1.2 V, depending on the layer, so only the mean of many is a prediction. A state's shares are as our DFT code divides it among the atoms, and another division would give other shares.", "caution": "Some of these results are doubtful; see the notes after them.", "zero_of_the_shifts": "The blank only adds HfO₂ to HfO₂, which should shift nothing, yet its vacuum step lies 0.26 ± 0.05 V from that of the stack with no layer, for an unknown cause. So the zero of these shifts is unsure by about that much, and those from the blank were mostly more negative than the measured ones.", "threshold_shift_of_all_cells_V": {"mean": -0.297, "standard_error": 0.083, "cells": 126, "mean_from_the_stack_with_no_layer": -0.037}, "r2SCAN": {"vacuum_step_hafnia_less_silica_eV": -0.504, "slab_gap_eV": 2.011, "highest_filled_state_shares": {"O": 0.95, "Si": 0.0, "Hf": 0.05, "Dy": 0.0, "V": 0.0}, "lowest_empty_state_shares": {"O": 0.27, "Si": 0.03, "Hf": 0.0, "Dy": 0.0, "V": 0.71}, "threshold_shift_V": -0.848, "largest_force_left_eV_per_angstrom": 1.209, "dopants": {"Dy": {"effective_coordination_number": 4.75, "oxygen_bond_angstrom": 2.23, "share_of_its_oxygens_on_Si": 0.16, "share_of_its_oxygens_on_Hf": 0.74}, "V": {"effective_coordination_number": 3.87, "oxygen_bond_angstrom": 1.732, "share_of_its_oxygens_on_Si": 0.24, "share_of_its_oxygens_on_Hf": 0.53}}, "Si_O_Si_bridges": 44, "oxygens_on_one_Si": 8, "O_O_bonds": 0}, "structure_from_the_learned_potentials": {"cell_angstrom": [10.5, 10.5, 30.0], "elements": "O O O O Si O O Si O Si O Si O O O O O Si Si O O Si Si Si O Si O O O Si O O O Si Si O O O Si O Si O O Si O Si O O Si O O O O O Si O O O O O O Si O Si Si O O O Si O O Si O O Hf O O O O O Hf O Hf Hf O O O Hf Hf O Hf Hf O O Hf Hf O O O O O O O O O Hf O O Hf Hf O O O O O O O Hf O O O Hf Hf Hf O Hf Hf O O O Hf O O O Hf O O O Hf O Hf O Hf O O Dy O Dy V O O O O Dy O O O V O O O O Dy O O V O V", "tags": "111010101100111010101010011111110101000001110000000000011001110011110001112212122212112122222111111122121221212212112121112111222212211221112122111111111111111111111111", "positions_angstrom": [[4.332, 4.658, 11.827], [7.778, 8.488, 9.794], [9.24, 9.835, 11.6], [5.884, 2.443, 5.75], [1.75, 1.675, 11.352], [0.564, 1.267, 5.665], [6.645, 2.045, 12.202], [8.22, 1.629, 8.55], [8.614, 6.102, 9.804], [4.788, 4.936, 10.303], [4.979, 0.571, 7.516], [3.121, 4.092, 7.933], [6.655, 9.848, 11.985], [0.72, 9.412, 9.91], [2.036, 5.93, 12.488], [8.508, 2.124, 5.511], [8.018, 7.494, 12.089], [9.2, 8.319, 6.128], [1.562, 8.179, 9.275], [8.0, 7.351, 5.522], [5.646, 1.104, 9.98], [5.835, 0.018, 8.769], [7.88, 8.944, 11.368], [1.862, 1.843, 9.028], [3.276, 1.653, 5.882], [4.491, 7.734, 9.307], [8.083, 2.14, 10.094], [3.462, 4.815, 9.35], [10.035, 5.787, 11.973], [0.86, 6.683, 11.671], [7.668, 4.84, 12.007], [1.02, 6.818, 10.038], [7.012, 6.582, 7.799], [8.49, 6.066, 11.444], [3.934, 6.487, 6.42], [3.08, 8.277, 9.868], [9.583, 1.3, 7.747], [5.411, 6.386, 5.726], [4.66, 1.943, 6.7], [0.157, 7.94, 5.478], [6.974, 6.236, 6.197], [3.513, 10.069, 15.594], [2.966, 1.58, 10.22], [6.279, 0.606, 13.02], [1.915, 0.639, 7.936], [9.534, 1.0, 6.144], [1.792, 3.168, 8.065], [2.84, 7.321, 5.561], [8.152, 7.243, 8.759], [7.395, 0.229, 8.362], [2.162, 9.77, 5.675], [4.149, 7.168, 7.862], [7.429, 4.682, 5.879], [3.195, 5.057, 6.645], [1.643, 8.293, 6.058], [4.603, 2.035, 15.892], [5.207, 6.522, 10.161], [9.048, 9.944, 5.876], [7.467, 2.858, 7.792], [0.727, 8.205, 12.244], [5.899, 3.768, 10.11], [3.832, 0.984, 14.926], [4.41, 3.12, 7.789], [1.981, 0.748, 6.29], [6.506, 2.333, 10.59], [0.644, 1.99, 10.145], [5.41, 9.039, 9.159], [2.06, 2.92, 12.318], [7.337, 3.072, 6.184], [9.196, 7.953, 7.73], [1.437, 8.235, 7.655], [0.339, 9.592, 11.484], [8.042, 7.58, 16.958], [2.393, 0.652, 18.484], [2.235, 0.478, 24.094], [0.482, 6.876, 24.518], [1.237, 0.324, 12.083], [2.238, 9.724, 22.51], [7.419, 5.837, 20.574], [5.736, 9.732, 22.506], [9.234, 0.479, 24.092], [5.735, 7.205, 22.707], [9.249, 10.08, 20.414], [5.735, 0.482, 24.09], [9.257, 6.263, 18.965], [0.44, 8.57, 20.848], [5.735, 1.955, 22.7], [7.496, 2.052, 19.183], [7.486, 8.318, 22.99], [7.486, 4.436, 24.463], [5.735, 5.731, 24.095], [0.487, 3.064, 22.992], [3.986, 4.435, 24.466], [4.021, 3.284, 20.839], [7.435, 7.269, 19.087], [8.382, 1.4, 15.67], [5.773, 6.107, 18.686], [3.912, 0.62, 20.649], [0.55, 0.59, 20.504], [10.345, 9.537, 16.133], [0.485, 4.434, 24.463], [9.236, 7.2, 22.697], [3.587, 7.305, 16.991], [7.488, 6.878, 24.517], [7.57, 8.559, 20.735], [7.486, 3.068, 22.989], [2.235, 7.197, 22.704], [9.111, 0.884, 18.847], [3.984, 8.316, 22.994], [9.232, 4.752, 20.4], [7.486, 9.686, 24.465], [0.484, 9.684, 24.46], [5.521, 3.454, 18.661], [2.235, 1.947, 22.702], [7.372, 2.269, 17.146], [3.995, 5.846, 20.526], [3.983, 6.877, 24.522], [5.71, 4.704, 20.315], [9.236, 1.95, 22.702], [0.817, 7.278, 17.043], [9.839, 1.514, 14.006], [2.244, 4.581, 20.413], [3.985, 3.068, 22.992], [4.126, 7.356, 19.132], [7.844, 10.208, 16.757], [2.228, 9.999, 20.397], [2.235, 5.728, 24.095], [5.735, 4.483, 22.508], [3.984, 1.627, 24.518], [3.986, 9.685, 24.467], [3.963, 2.005, 19.16], [7.484, 1.629, 24.515], [9.233, 9.728, 22.507], [4.01, 8.574, 20.829], [5.749, 9.998, 20.39], [9.236, 4.477, 22.506], [0.485, 1.625, 24.521], [0.512, 3.359, 20.833], [0.476, 7.277, 19.267], [5.735, 8.612, 18.901], [9.235, 5.73, 24.089], [7.359, 3.329, 20.823], [0.486, 8.313, 22.989], [2.237, 4.476, 22.511], [7.652, 3.213, 14.856], [5.922, 3.554, 16.353], [5.715, 0.928, 18.932], [8.778, 3.421, 13.113], [2.21, 6.24, 17.033], [10.419, 2.069, 16.425], [2.204, 4.842, 16.256], [7.482, 0.597, 20.725], [2.212, 5.99, 18.795], [0.43, 2.152, 18.856], [9.434, 8.8, 18.757], [7.254, 0.529, 14.276], [0.567, 5.836, 20.652], [8.962, 9.004, 17.003], [2.373, 3.302, 18.861], [3.608, 4.324, 14.233], [4.715, 0.753, 13.512], [2.274, 1.628, 14.702], [2.016, 9.469, 16.897], [2.241, 8.564, 18.944], [9.106, 3.477, 18.917], [2.932, 4.43, 12.809], [0.32, 3.82, 14.277], [0.637, 2.298, 14.86]]}, "structure_after_r2SCAN": {"cell_angstrom": [10.5, 10.5, 30.0], "elements": "O O O O Si O O Si O Si O Si O O O O O Si Si O O Si Si Si O Si O O O Si O O O Si Si O O O Si O Si O O Si O Si O O Si O O O O O Si O O O O O O Si O Si Si O O O Si O O Si O O Hf O O O O O Hf O Hf Hf O O O Hf Hf O Hf Hf O O Hf Hf O O O O O O O O O Hf O O Hf Hf O O O O O O O Hf O O O Hf Hf Hf O Hf Hf O O O Hf O O O Hf O O O Hf O Hf O Hf O O Dy O Dy V O O O O Dy O O O V O O O O Dy O O V O V", "tags": "111010101100111010101010011111110101000001110000000000011001110011110001112212122212112122222111111122121221212212112121112111222212211221112122111111111111111111111111", "positions_angstrom": [[4.279, 4.589, 11.962], [7.765, 8.476, 9.75], [9.196, 9.773, 11.589], [5.884, 2.443, 5.75], [1.68, 1.691, 11.337], [0.564, 1.267, 5.665], [6.595, 1.924, 12.211], [8.22, 1.629, 8.55], [8.511, 6.054, 9.822], [4.732, 4.908, 10.408], [4.979, 0.571, 7.516], [3.121, 4.092, 7.933], [6.576, 9.736, 11.802], [0.686, 9.461, 9.873], [2.03, 5.933, 12.163], [8.508, 2.124, 5.511], [7.944, 7.413, 12.05], [9.2, 8.319, 6.128], [1.514, 8.214, 9.254], [8.0, 7.351, 5.522], [5.632, 1.127, 9.952], [5.835, 0.018, 8.769], [7.853, 8.864, 11.327], [1.862, 1.843, 9.028], [3.276, 1.653, 5.882], [4.452, 7.725, 9.326], [8.07, 2.134, 10.091], [3.449, 4.756, 9.396], [10.014, 5.808, 11.955], [0.766, 6.723, 11.538], [7.744, 4.712, 12.152], [0.856, 6.866, 9.919], [7.012, 6.582, 7.799], [8.434, 5.957, 11.466], [3.934, 6.487, 6.42], [3.021, 8.236, 9.878], [9.583, 1.3, 7.747], [5.411, 6.386, 5.726], [4.66, 1.943, 6.7], [0.157, 7.94, 5.478], [6.974, 6.236, 6.197], [3.482, 9.68, 15.442], [2.933, 1.61, 10.248], [6.27, 0.427, 12.905], [1.915, 0.639, 7.936], [9.534, 1.0, 6.144], [1.792, 3.168, 8.065], [2.84, 7.321, 5.561], [8.152, 7.243, 8.759], [7.395, 0.229, 8.362], [2.162, 9.77, 5.675], [4.149, 7.168, 7.862], [7.429, 4.682, 5.879], [3.195, 5.057, 6.645], [1.643, 8.293, 6.058], [4.672, 1.591, 15.793], [5.118, 6.504, 10.221], [9.048, 9.944, 5.876], [7.467, 2.858, 7.792], [0.717, 8.213, 12.185], [5.875, 3.776, 10.212], [3.852, 0.605, 14.807], [4.41, 3.12, 7.789], [1.981, 0.748, 6.29], [6.511, 2.319, 10.622], [0.617, 1.995, 10.108], [5.359, 9.044, 9.16], [1.911, 2.968, 12.289], [7.337, 3.072, 6.184], [9.196, 7.953, 7.73], [1.437, 8.235, 7.655], [0.296, 9.607, 11.448], [8.391, 6.791, 16.788], [2.771, -0.859, 18.372], [2.509, -1.027, 23.91], [0.757, 5.371, 24.334], [1.198, 0.326, 12.041], [2.513, 8.219, 22.326], [7.705, 4.394, 20.349], [6.01, 8.227, 22.322], [9.508, -1.026, 23.908], [6.01, 5.7, 22.523], [9.545, 8.579, 20.256], [6.009, -1.024, 23.907], [9.516, 4.695, 18.678], [0.78, 7.052, 20.686], [6.009, 0.45, 22.517], [7.726, 0.575, 18.942], [7.76, 6.813, 22.806], [7.76, 2.931, 24.279], [6.009, 4.226, 23.911], [0.761, 1.559, 22.808], [4.261, 2.93, 24.283], [4.266, 1.818, 20.704], [7.794, 5.87, 18.881], [8.61, 0.77, 15.426], [6.155, 4.569, 18.306], [4.209, -0.872, 20.522], [0.796, -0.911, 20.237], [10.955, 8.212, 16.547], [0.76, 2.929, 24.279], [9.51, 5.695, 22.513], [3.844, 5.878, 16.802], [7.763, 5.373, 24.333], [7.796, 7.07, 20.582], [7.76, 1.563, 22.805], [2.51, 5.692, 22.52], [9.338, -0.814, 18.376], [4.258, 6.811, 22.81], [9.511, 3.248, 20.2], [7.76, 8.181, 24.281], [0.758, 8.178, 24.277], [5.844, 1.936, 18.698], [2.51, 0.442, 22.518], [7.531, 1.159, 17.0], [4.288, 4.358, 20.248], [4.257, 5.372, 24.338], [6.028, 3.242, 20.218], [9.511, 0.445, 22.518], [0.996, 5.562, 16.772], [9.976, 1.35, 13.902], [2.512, 3.092, 20.199], [4.259, 1.562, 22.808], [4.385, 5.841, 18.864], [8.548, 9.364, 16.044], [2.515, 8.467, 20.209], [2.509, 4.222, 23.912], [6.009, 2.978, 22.324], [4.259, 0.122, 24.334], [4.261, 8.18, 24.283], [4.258, 0.522, 19.063], [7.758, 0.124, 24.332], [9.507, 8.222, 22.323], [4.266, 7.075, 20.6], [6.016, 8.494, 20.206], [9.51, 2.972, 22.322], [0.759, 0.12, 24.337], [0.794, 1.865, 20.629], [0.738, 5.801, 19.007], [6.006, 7.093, 18.706], [9.509, 4.225, 23.905], [7.649, 1.835, 20.654], [0.76, 6.808, 22.805], [2.512, 2.971, 22.327], [7.825, 2.77, 15.073], [6.205, 2.786, 16.596], [5.969, -0.615, 18.698], [8.934, 3.336, 13.397], [2.419, 4.712, 16.725], [10.606, 1.274, 16.32], [2.194, 3.163, 16.2], [7.79, -0.883, 20.46], [2.502, 4.483, 18.504], [0.71, 0.638, 18.632], [9.649, 7.206, 18.786], [7.304, 0.223, 14.076], [0.839, 4.361, 20.399], [9.326, 8.186, 17.037], [2.654, 1.778, 18.707], [2.987, 4.728, 14.362], [4.722, 0.451, 13.396], [2.384, 1.345, 14.425], [2.653, 8.19, 16.696], [2.51, 7.058, 18.72], [9.39, 1.868, 18.818], [2.756, 4.488, 12.775], [0.344, 3.602, 14.493], [0.848, 2.045, 14.945]]}, "notes_on_the_results": {"known_limit": "Where our DFT code holds a lanthanide's 4f shell in the core, it uses pslibrary's PAW files with an added f projector. That projector was set by agreement with VASP, so a repeat in VASP isn't wholly independent. "}, "run_times": ["melt and quench of 2 cells with the learned potential PET-MAD, 64 runs (168 atoms): 2,543 to 5,725 s each on 4 vCPUs (AMD EPYC, Intel Xeon).", "r²SCAN relaxation in our DFT code, 128 runs (168 atoms): 115 to 1,198 s each on 16 vCPUs (AMD EPYC, Intel Xeon).", "HSE06 single point in our DFT code, 4 runs (168 atoms): 693 to 1,513 s each on 16 vCPUs (AMD EPYC, Intel Xeon)."]}